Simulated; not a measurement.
{"formula": "UNpZr2N4", "space_group": "P2/m", "property": "magnetic ground state among collinear orders", "method": {"name": "r²SCAN", "program": "dft", "known_error": "On compounds of Ce, Yb and the actinides in our tests, it told rightly whether a magnet has a net moment or is an antiferromagnet in 29 of 41, and gave moments to 30 of 43 that have no magnetic order."}, "notes": ["The moments are spins alone, and a site's is that within a sphere whose radius is about 0.4 of its atom's shortest bond.", "A label such as N1 counts that element's sites, in the structure's order.", "The values with spin–orbit coupling rest on a further run, with no atom moved and the spins started along c. All the others leave it out. A small change in an actinide's spin doesn't show that the coupling matters little.", "The polarisation is averaged over about 0.1 eV.", "A partly filled 5f shell has several states in r²SCAN, and a calculation can end in one that is up to 0.1 eV per atom above the lowest, with another gap and another ranking of the magnetic orders. In our tests, r²SCAN's volumes for metals with moments on uranium, plutonium or americium ran from 6% too small to 15% too large. In our tests against measurement, r²SCAN bound U₂N₃ too strongly, by 0.12 to 0.15 eV per atom, though it had UN's formation energy right.", "The moments on uranium and neptunium are the spins alone, without the orbital moment, which opposes the spin and is usually as large or larger. The real moments on uranium and neptunium, and their order, may be quite different, and in many such metals they vanish.", "DFT can miss strong correlation in the 5f bands of uranium and neptunium, so the real states at the Fermi level may be quite different.", "r²SCAN can give a metal moments that are too large, or that the real one lacks, and can choose the wrong order."], "caution": "Some of these results are doubtful; see the notes after them.", "structure": {"cell": {"a": 5.725, "b": 3.312, "c": 5.953, "beta": 108.81}, "sites": [["U", "1a", 0, 0, 0], ["Np", "1e", 0.5, 0.5, 0], ["Zr", "1f", 0, 0.5, 0.5], ["Zr", "1g", 0.5, 0, 0.5], ["N", "2m", 0.2388, 0, 0.7262], ["N", "2n", 0.2535, 0.5, 0.2728]], "relaxed_in": "r²SCAN", "starting_structure": "a calculated one from the Alexandria database"}, "values": {"magnetic_order": "ferromagnetic", "kind_of_order_is_decided_in_this_method": true, "net_moment_μB_per_formula_unit": 5.33, "magnetisation_T": 0.58, "site_moments_μB": {"U": 1.45, "Np": 2.97, "N1": -0.06, "N2": -0.06}, "spin_polarisation_at_fermi_level_percent": 22, "with_spin_orbit": {"sizes_of_spin_moments_μB": {"U": 1.28, "Np": 2.74}, "net_spin_moment_μB_per_formula_unit": 4.87}, "without_it_on_the_same_k_points": {"sizes_of_spin_moments_μB": {"U": 1.41, "Np": 2.96}, "net_spin_moment_μB_per_formula_unit": 5.21}, "list_of_orders": [{"order": "parallel spins", "energy_meV_per_magnetic_atom": 0}, {"order": "spins opposed in none of the Np–U pairs at 3.31 Å, all at 5.95 Å and all of the U–U pairs at 5.95 Å", "energy_meV_per_magnetic_atom": 8.6}, {"order": "spins opposed in half of the Np–U pairs at 3.31 Å, half at 5.95 Å and none of the U–U pairs at 5.95 Å", "energy_meV_per_magnetic_atom": 53}, {"order": "Np opposed to U (spins opposed in all of the Np–U pairs at 3.31 Å, all at 5.95 Å and none of the U–U pairs at 5.95 Å)", "energy_meV_per_magnetic_atom": 105}]}, "ground_state": {"method": "r²SCAN", "program": "dft", "energy_above_hull_meV_per_atom": 0}, "notes_on_the_results": {"notes": ["By their coarse meshes of k-points, the list's energies can be several meV off.", "This is the lowest state found from 11 collinear starts. The list's distances and energies, per U or Np atom, are from rougher runs with fewer k-points, on the structure relaxed from parallel spins. With the two compared states relaxed and with the full k-points, the best other state lies 6.7 meV per U or Np atom higher. The list leaves out further states, from +60 up."]}}